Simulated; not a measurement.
{"formula": "NbPtGa", "space_group": "P-6m2", "property": "relaxed structure and formation energy", "method": {"name": "r²SCAN", "program": "dft", "known_error": "On alloys and other crystals with few anions or none in our tests, it missed measured formation enthalpies by 0.05 eV per atom and volumes by 1.5% on average. Its competing phases and elements may have used any of our builds. Put on one zero, their energies agreed within 0.13 meV per atom in nine of ten, but about one magnetic run in fifty ended in another state."}, "notes": ["A learned potential took the relaxation's first steps, and DFT finished it. No distortion of lower symmetry was looked for, except any that an order of spins or orbitals brings, so the crystal may be unstable against one.", "The values with spin–orbit coupling rest on a further run, with no atom moved. All the others leave it out.", "The hull is built from a list of measured and predicted phases of these elements, in the same method. Most of those were relaxed by a learned potential and then loosely by DFT, which in a few left the potential's cell as it was.", "In our tests the cohesive energies of 22 transition metals missed by 0.4 eV per atom on average, and a compound carries its elements' errors in proportion.", "The states at the Fermi level are averaged over about 0.1 eV.", "The formation energy is relative to bcc Nb, fcc Pt and α-Ga."], "structure": {"cell": {"a": 4.379, "c": 2.844}, "sites": [["Nb", "1a", 0, 0, 0], ["Pt", "1d", "1/3", "2/3", 0.5], ["Ga", "1f", "2/3", "1/3", 0.5]], "relaxed_in": "r²SCAN", "before_relaxation": {"source": "a calculated one from the Alexandria database", "space_group": "P-6m2", "cell": {"a": 4.398, "c": 2.893}, "sites": [["Nb", "1a", 0, 0, 0], ["Pt", "1d", "1/3", "2/3", 0.5], ["Ga", "1f", "2/3", "1/3", 0.5]]}}, "values": {"formation_energy_eV_per_atom": -0.636, "energy_above_hull_meV_per_atom": 87, "cohesive_energy_eV_per_atom": 5.62, "band_gap_eV": 0.0, "states_at_fermi_level_per_eV_per_atom": 0.55, "unenhanced_sommerfeld_coefficient_mJ_per_K2_per_mol_of_atoms": 1.29, "density_g_per_cm3": 12.58, "volume_Å3_per_atom": 15.74, "magnetic_order": "none", "formation_energy_with_spin_orbit_eV_per_atom": -0.632, "band_gap_with_spin_orbit_eV": 0.0, "states_at_fermi_level_with_spin_orbit_per_eV_per_atom": 0.51, "dimensions_of_bonding": 3, "is_polar": false, "nearest_neighbours_Å": {"Pt–Ga": 2.53, "Nb–Nb": 2.84}, "neighbours": {"Nb": "2 Nb at 2.84 Å, 6 Pt at 2.90 Å and 6 Ga at 2.90 Å", "Pt": "3 Ga at 2.53 Å, 2 Pt at 2.84 Å and 6 Nb at 2.90 Å", "Ga": "3 Pt at 2.53 Å, 2 Ga at 2.84 Å and 6 Nb at 2.90 Å"}, "lowest_mixture_of_other_formulas": [{"formula": "Nb3Pt4Ga2", "space_group": "C2/m", "share_of_atoms": 0.6, "formation_energy_eV_per_atom": -0.75, "structure_is_by_analogy": true}, {"formula": "Nb2PtGa3", "space_group": "P6_3/mmc", "share_of_atoms": 0.4, "formation_energy_eV_per_atom": -0.567, "structure_is_from": "Alexandria"}], "energy_above_that_mixture_meV_per_atom": 41}, "notes_on_the_results": {"notes": ["The crystal lies 87 meV per atom above another structure of this formula, one from Alexandria in space group F-43m. That structure has a formation energy of −0.723 eV per atom and 18.2 Å³ per atom, and is listed with 3 atoms in its primitive cell. On its own mesh of k-points, that structure's gap is 0.9 eV in r²SCAN (a full calculation, which looks between those k-points, may find it up to 1 eV narrower, or closed).", "No lower state came from starting with parallel or opposed spins."]}, "run_times": {"relaxation_and_ground_state": ["The learned potential PET-MAD, first guess at the structure, which DFT may not use (3 atoms): 11 s on 4 vCPUs (AMD EPYC).", "r²SCAN single point, 8 runs: from 6 s (3 atoms, 768 k-points, light settings) to 25 s (6 atoms, 384 k-points, spin-polarised, light settings) on 4 vCPUs (Intel Xeon), summing to 1.7 min.", "r²SCAN relaxation, 2 runs (3 atoms, 5 steps): 12 s (1,053 k-points) and 30 s (5,175 k-points) on 4 vCPUs (Intel Xeon).", "r²SCAN single point with band energies (3 atoms, 1,134 k-points, bands at 344 k-points): 14 s on 4 vCPUs (Intel Xeon).", "r²SCAN single point with density of states (3 atoms, 3,380 k-points): 12 s on 4 vCPUs (Intel Xeon).", "r²SCAN+SOC single point with density of states (3 atoms, 3,380 k-points): 16 s on 16 vCPUs (Intel Xeon).", "Together these used 16 vCPU-minutes."]}}